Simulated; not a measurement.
{"formula": "RbCl", "space_group": "Pm-3m", "property": "band gap under pressure", "method": {"name": "r²SCAN+rVV10, from cells of slightly less and more volume with the shape and atoms relaxed, at 0 K", "program": "dft", "known_error": "In our tests of r²SCAN on nine mostly stiff crystals without moments, the gap's dE/d ln V was on average 1.0 eV from the measured one and its dE/dP 7 meV per GPa, though a soft crystal's error per GPa can be many times that."}, "notes": ["The remaining notes are on the crystal's structure and ground state.", "The gap of a halide in r²SCAN+rVV10 is typically 25 to 35% too narrow, by our tests."], "structure": {"cell": {"a": 3.886}, "sites": [["Rb", "1a", 0, 0, 0], ["Cl", "1b", 0.5, 0.5, 0.5]], "relaxed_in": "r²SCAN+rVV10", "starting_structure": "a calculated one from the Materials Project"}, "values": {"gap_slope_with_pressure_meV_per_GPa": 226, "gap_slope_with_log_volume_eV": -5.28, "least_direct_gap_slope_with_log_volume_eV": -5.11, "hydrostatic_bulk_modulus_GPa": 23.4}, "measured": ["The measured bulk modulus is 19.9 GPa, extrapolated to zero pressure, where this structure is unstable, at 300 K, by x-ray diffraction under compression, on a polycrystal (Farla et al., Journal of Applied Physics, 2025).", "A bulk modulus that is fitted to volumes under pressure depends on how fast the fit lets it rise with pressure, and can be off by several per cent. At room temperature it also tends to lie below its value at 0 K.", "Measured: bulk modulus 18.2 GPa (CsCl structure, high-pressure phase, equation-of-state fit extrapolated to zero pressure, high-pressure X-ray diffraction).", "Measured on RbCl (NaCl structure, Fm-3m): pressure slope of the gap 160 meV/GPa (from shift of lowest exciton absorption peak, up to 3 kbar, UV absorption under pressure).", "Measured on RbCl (NaCl structure, Fm-3m): pressure slope of the gap 160 meV/GPa (from exciton energy shift)."], "ground_state": {"method": "r²SCAN+rVV10", "program": "dft", "energy_above_hull_meV_per_atom": 0, "band_gap_eV": 5.86, "magnetic_order": "none"}, "notes_on_the_results": {"notes": ["With 2% less and more volume (steps of 0.02 in ln V), and the shape and atoms relaxed, the pressure changes by +0.49 and −0.44 GPa, which is a bulk modulus of 23.4 GPa.", "The r²SCAN+rVV10 gap changes by +107 meV when squeezed and by −104 meV when stretched, so dE/d ln V is −5.28 eV and dE/dP is 225.7 meV per GPa.", "The least direct gap changes by +104 meV when squeezed and by −101 meV when stretched, so its dE/d ln V is −5.11 eV and its dE/dP is 218.5 meV per GPa."]}, "run_times": {"this_property": ["r²SCAN+rVV10 relaxation in a fixed cell, 3 runs (2 atoms, 686 k-points, 1 step): 5 to 7 s each on 4 vCPUs (AMD EPYC), summing to 18 s.", "r²SCAN+rVV10 single point with band energies, 3 runs (2 atoms, bands at 37 k-points): from 5 s (256 k-points) to 5 s (128 k-points) on 4 vCPUs (AMD EPYC), summing to 15 s.", "Together these used 2.2 vCPU-minutes."]}}